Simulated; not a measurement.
{"material": "amorphous SiO₂/largely crystalline HfO₂ with an oxide layer of 75% Ac and 25% Mg", "family": "dipole layers between amorphous silica and largely crystalline hafnia", "design": {"dopant": "Mg", "codopant": "Ac", "share": 75}, "added_cations_1e14_per_cm2": {"Ac": 5.44, "Mg": 1.81}, "method": "Learned potentials made this structure. NEP89 quenched the two films, and PET-MAD relaxed them, and then, with every mass set to 25 u, melted the middle of the stack at 5000 K, held it at 3200 K for 4.5 ps, cooled it to 1400 K in 9 ps and then to 100 K, and relaxed it. r²SCAN at 500 eV (PAW, Γ point, dipole correction) then relaxed it for up to 12 steps, towards 0.12 eV/Å. Atoms tagged 0 stayed where the potentials put them, and those tagged 2 moved as one body. The undoped stacks' and crystalline oxides' values were calculated beforehand in the DFT code, with the same PAW files. A threshold shift is the vacuum step of a blank, which is the same stack with a layer of HfO₂, less this stack's.", "check_against_measurements": "This method missed its check: for six elements, differences between mean shifts were 0.32 V off, where 0.25 was allowed and predicting no change gives 0.44. That supports a large change's direction, and not its size. The other quantities are unchecked. No measured shift was compared for Ac.", "limits": "There is no silicon channel, gate metal or fixed charge, and the layer was put at the interface by hand. The potentials have no explicit long-range electrostatics. PET-MAD's energies favour large dipoles more than r²SCAN's do, so it probably exaggerates differences between layers. The slab's free faces can set its gap. The melt's height is fixed by an assumed volume for each oxide, which the added thickness mostly repeats.", "note": "This is one small glass. Its step scatters from glass to glass by 0.6 to 1.2 V, depending on the layer, so only the mean of many is a prediction. A state's shares are as the DFT code divides it among the atoms, and another division would give other shares.", "zero_of_the_shifts": "The blank only adds HfO₂ to HfO₂, which should shift nothing, yet its vacuum step lies 0.26 ± 0.05 V from that of the stack with no layer, for an unknown cause. So the zero of these shifts is unsure by about that much, and those from the blank were mostly more negative than the measured ones.", "threshold_shift_of_all_cells_V": {"mean": -0.437, "standard_error": 0.076, "cells": 127, "mean_from_the_stack_with_no_layer": -0.168}, "r2SCAN": {"vacuum_step_hafnia_less_silica_eV": -2.366, "slab_gap_eV": 2.86, "highest_filled_state_shares": {"O": 0.94, "Si": 0.04, "Hf": 0.0, "Ac": 0.0, "Mg": 0.02}, "lowest_empty_state_shares": {"O": 0.4, "Si": 0.0, "Hf": 0.59, "Ac": 0.01, "Mg": 0.0}, "threshold_shift_V": 0.781, "largest_force_left_eV_per_angstrom": 0.106, "dopants": {"Ac": {"effective_coordination_number": 6.52, "oxygen_bond_angstrom": 2.587, "share_of_its_oxygens_on_Si": 0.43, "share_of_its_oxygens_on_Hf": 0.81}, "Mg": {"effective_coordination_number": 3.57, "oxygen_bond_angstrom": 1.953, "share_of_its_oxygens_on_Si": 1.0, "share_of_its_oxygens_on_Hf": 0.12}}, "Si_O_Si_bridges": 39, "oxygens_on_one_Si": 18, "O_O_bonds": 0}, "structure_from_the_learned_potentials": {"cell_angstrom": [10.5, 10.5, 29.0], "elements": "O O Si O O O O Si O O O Si O O O Si O Si Si O O O O O O O Si O Si Si O O O Si O O Si O Si O Si O O O O Si O O Si O Si O O O O Si O O Si O O Si Si O O Si Si O Si Si O O O Hf O Hf O Hf Hf Hf Hf Hf O O O O O Hf O O O O O O O Hf O Hf O Hf O Hf O O Hf O Hf O Hf O O O Hf O O O O Hf O O O O O Hf O Hf Hf O O O Hf O Hf O O O O Hf O Hf O O O O O O O O O Ac Ac O Ac O O Ac Mg O Ac Ac O Mg O", "tags": "0111011001111001111101001101100101010000011001100000110001111011000011011112221212222212111212112221222111221211112221221212112112111111222221211111111111111111111", "positions_angstrom": [[8.967, 6.445, 8.044], [10.087, 2.623, 11.336], [5.125, 1.802, 14.782], [4.926, 6.806, 9.556], [9.405, 0.626, 7.93], [8.106, 3.958, 12.36], [9.338, 4.916, 10.224], [9.169, 3.607, 6.175], [5.308, 5.463, 5.216], [2.161, 9.803, 13.135], [0.287, 8.262, 14.719], [0.686, 4.963, 14.154], [0.083, 4.81, 12.666], [7.286, 8.563, 7.808], [1.901, 3.538, 7.457], [0.979, 1.998, 10.788], [9.748, 8.784, 8.945], [2.053, 4.3, 8.84], [9.821, 10.383, 9.292], [2.833, 9.45, 9.513], [4.008, 9.13, 7.297], [3.608, 4.688, 9.019], [6.119, 5.39, 7.649], [0.86, 5.498, 8.717], [5.549, 9.301, 10.37], [7.254, 9.284, 12.254], [3.455, 10.267, 8.292], [8.492, 1.045, 13.009], [6.621, 8.307, 11.09], [6.698, 5.622, 6.097], [3.082, 10.198, 5.135], [0.621, 0.668, 9.932], [2.336, 0.606, 7.468], [9.373, 8.26, 13.808], [7.866, 4.524, 5.75], [1.766, 1.608, 12.216], [9.377, 0.523, 6.303], [7.292, 7.122, 5.741], [1.704, 3.716, 5.854], [3.676, 7.601, 5.001], [1.979, 0.696, 5.874], [3.35, 7.256, 12.404], [5.989, 7.139, 12.029], [3.804, 6.419, 7.181], [4.608, 0.813, 8.815], [3.014, 0.585, 12.628], [8.71, 0.067, 10.467], [8.884, 2.026, 5.851], [8.414, 7.812, 8.718], [9.402, 3.874, 7.76], [4.685, 5.792, 8.372], [0.396, 0.261, 5.726], [1.723, 3.202, 10.018], [3.96, 0.48, 11.388], [2.661, 4.949, 5.291], [9.754, 5.168, 8.665], [0.123, 4.007, 5.493], [4.656, 8.486, 14.034], [8.503, 10.282, 12.023], [6.274, 0.818, 15.454], [8.74, 6.874, 13.447], [7.172, 8.71, 6.174], [9.527, 4.118, 11.607], [6.318, 1.405, 10.885], [8.358, 9.813, 5.805], [4.127, 9.036, 5.68], [3.829, 6.07, 5.598], [2.122, 2.226, 5.298], [4.811, 7.123, 13.112], [5.193, 0.464, 10.317], [5.762, 9.239, 5.508], [7.753, 7.628, 10.184], [1.276, 1.65, 16.432], [9.576, 8.064, 16.704], [9.511, 9.947, 17.248], [3.872, 9.567, 22.464], [0.37, 5.686, 23.944], [2.119, 1.73, 23.567], [2.674, 8.24, 17.478], [7.367, 4.323, 22.474], [4.468, 6.165, 19.769], [2.12, 6.982, 23.572], [9.11, 5.733, 21.992], [7.372, 8.13, 23.999], [9.108, 0.482, 21.981], [0.37, 8.128, 23.995], [3.797, 9.786, 20.311], [0.369, 4.32, 22.469], [0.726, 1.923, 19.906], [1.818, 9.967, 18.148], [8.599, 1.485, 18.856], [5.622, 8.452, 22.183], [7.694, 4.129, 20.266], [2.118, 5.732, 21.989], [5.171, 5.909, 14.153], [2.475, 8.103, 14.239], [7.367, 2.878, 23.997], [7.369, 9.569, 22.464], [9.116, 3.206, 22.18], [9.321, 3.036, 19.904], [9.119, 8.452, 22.18], [0.368, 9.568, 22.466], [7.364, 0.436, 23.938], [0.436, 4.417, 20.323], [0.204, 3.417, 16.543], [0.287, 9.561, 20.275], [9.115, 1.732, 23.566], [5.618, 3.206, 22.183], [2.002, 0.286, 19.923], [5.621, 5.734, 21.99], [3.934, 1.08, 13.902], [7.373, 9.62, 20.353], [2.952, 0.762, 16.901], [3.085, 1.696, 18.819], [3.871, 0.433, 23.937], [2.121, 3.203, 22.178], [0.37, 2.876, 23.99], [8.968, 9.936, 19.219], [5.617, 0.483, 21.979], [3.87, 8.127, 23.994], [9.228, 2.114, 15.863], [2.12, 8.453, 22.18], [2.868, 7.156, 19.248], [5.621, 6.982, 23.577], [5.823, 7.582, 19.265], [7.63, 1.611, 16.952], [5.617, 1.728, 23.567], [6.932, 3.411, 16.916], [7.869, 6.926, 16.395], [0.361, 0.435, 23.937], [5.598, 9.53, 19.368], [1.792, 6.115, 14.311], [2.125, 3.406, 19.503], [6.891, 10.297, 17.914], [2.477, 9.611, 15.745], [4.205, 2.249, 16.087], [7.366, 5.686, 23.954], [9.118, 6.983, 23.576], [3.866, 2.875, 23.996], [3.87, 4.319, 22.471], [2.116, 0.48, 21.984], [4.908, 5.379, 18.053], [3.869, 5.685, 23.946], [3.693, 4.354, 20.324], [0.821, 7.358, 17.478], [1.449, 3.644, 14.783], [3.431, 7.205, 15.993], [9.022, 7.848, 18.744], [8.523, 9.095, 14.952], [0.098, 0.589, 14.438], [3.632, 4.788, 15.876], [9.98, 4.973, 15.314], [6.17, 8.859, 15.816], [1.831, 4.138, 17.694], [4.391, 9.553, 17.6], [0.449, 6.908, 19.966], [3.71, 8.025, 10.34], [9.521, 3.997, 18.119], [7.547, 5.063, 14.376], [7.385, 5.425, 18.255], [5.891, 2.943, 13.956], [7.051, 2.296, 12.363], [9.761, 9.34, 12.621]]}, "structure_after_r2SCAN": {"cell_angstrom": [10.5, 10.5, 29.0], "elements": "O O Si O O O O Si O O O Si O O O Si O Si Si O O O O O O O Si O Si Si O O O Si O O Si O Si O Si O O O O Si O O Si O Si O O O O Si O O Si O O Si Si O O Si Si O Si Si O O O Hf O Hf O Hf Hf Hf Hf Hf O O O O O Hf O O O O O O O Hf O Hf O Hf O Hf O O Hf O Hf O Hf O O O Hf O O O O Hf O O O O O Hf O Hf Hf O O O Hf O Hf O O O O Hf O Hf O O O O O O O O O Ac Ac O Ac O O Ac Mg O Ac Ac O Mg O", "tags": "0111011001111001111101001101100101010000011001100000110001111011000011011112221212222212111212112221222111221211112221221212112112111111222221211111111111111111111", "positions_angstrom": [[8.967, 6.445, 8.044], [9.93, 2.694, 11.269], [4.86, 2.073, 14.677], [4.893, 6.812, 9.565], [9.405, 0.626, 7.93], [7.927, 4.062, 12.275], [9.256, 4.984, 10.187], [9.169, 3.607, 6.175], [5.308, 5.463, 5.216], [1.955, 9.972, 13.014], [0.061, 8.547, 14.663], [0.447, 5.219, 14.076], [-0.091, 4.895, 12.6], [7.286, 8.563, 7.808], [1.901, 3.538, 7.457], [0.848, 2.083, 10.775], [9.72, 8.796, 9.012], [2.044, 4.31, 8.832], [9.765, 10.409, 9.312], [2.775, 9.465, 9.483], [4.008, 9.13, 7.297], [3.602, 4.686, 9.019], [6.119, 5.39, 7.649], [0.86, 5.498, 8.717], [5.389, 9.298, 10.41], [7.152, 9.339, 12.174], [3.455, 10.267, 8.292], [8.244, 1.194, 12.945], [6.522, 8.312, 11.056], [6.698, 5.622, 6.097], [3.082, 10.198, 5.135], [0.542, 0.699, 9.99], [2.336, 0.606, 7.468], [9.19, 8.489, 13.672], [7.866, 4.524, 5.75], [1.626, 1.806, 12.216], [9.377, 0.523, 6.303], [7.292, 7.122, 5.741], [1.704, 3.716, 5.854], [3.676, 7.601, 5.001], [1.979, 0.696, 5.874], [3.188, 7.39, 12.282], [5.891, 7.195, 12.08], [3.804, 6.419, 7.181], [4.608, 0.813, 8.815], [2.84, 0.74, 12.556], [8.563, 0.175, 10.365], [8.884, 2.026, 5.851], [8.414, 7.812, 8.718], [9.402, 3.874, 7.76], [4.685, 5.792, 8.372], [0.396, 0.261, 5.726], [1.65, 3.239, 10.001], [3.779, 0.63, 11.312], [2.661, 4.949, 5.291], [9.754, 5.168, 8.665], [0.123, 4.007, 5.493], [4.431, 8.707, 13.897], [8.291, 10.459, 11.923], [6.028, 1.15, 15.39], [8.682, 7.061, 13.296], [7.172, 8.71, 6.174], [9.366, 4.182, 11.566], [6.233, 1.344, 10.956], [8.358, 9.813, 5.805], [4.127, 9.036, 5.68], [3.829, 6.07, 5.598], [2.122, 2.226, 5.298], [4.606, 7.3, 13.052], [5.082, 0.465, 10.346], [5.762, 9.239, 5.508], [7.663, 7.636, 10.156], [0.944, 1.992, 16.402], [9.246, 8.405, 16.553], [9.167, 10.312, 17.058], [3.487, 10.074, 22.384], [-0.015, 6.193, 23.864], [1.734, 2.238, 23.487], [2.316, 8.624, 17.358], [6.982, 4.83, 22.394], [4.103, 6.607, 19.672], [1.735, 7.49, 23.492], [8.725, 6.24, 21.912], [6.987, 8.638, 23.918], [8.723, 0.99, 21.9], [-0.015, 8.636, 23.914], [3.432, 10.253, 20.25], [-0.016, 4.827, 22.389], [0.351, 2.37, 19.831], [1.495, 10.342, 18.088], [8.267, 1.89, 18.746], [5.238, 8.96, 22.103], [7.316, 4.546, 20.196], [1.734, 6.239, 21.908], [4.897, 6.154, 14.178], [2.234, 8.34, 14.134], [6.982, 3.385, 23.916], [6.984, 10.076, 22.384], [8.731, 3.714, 22.1], [8.956, 3.453, 19.812], [8.734, 8.96, 22.1], [-0.016, 10.075, 22.385], [6.979, 0.943, 23.858], [0.059, 4.866, 20.255], [-0.11, 3.76, 16.471], [-0.131, 10.033, 20.182], [8.73, 2.239, 23.486], [5.233, 3.713, 22.102], [1.611, 0.722, 19.82], [5.236, 6.242, 21.91], [3.76, 1.207, 13.834], [7.001, 10.082, 20.288], [2.631, 1.124, 16.825], [2.704, 2.124, 18.746], [3.486, 0.94, 23.857], [1.736, 3.71, 22.097], [-0.015, 3.383, 23.909], [8.539, 10.319, 19.022], [5.232, 0.99, 21.898], [3.485, 8.635, 23.914], [8.904, 2.502, 15.747], [1.735, 8.96, 22.1], [2.521, 7.613, 19.167], [5.236, 7.489, 23.496], [5.472, 8.008, 19.198], [7.317, 2.022, 16.84], [5.232, 2.236, 23.487], [6.579, 3.797, 16.762], [7.545, 7.251, 16.263], [-0.024, 0.943, 23.857], [5.233, 9.948, 19.292], [1.538, 6.391, 14.153], [1.76, 3.835, 19.439], [6.601, 10.65, 17.855], [2.137, 9.984, 15.656], [3.903, 2.541, 15.945], [6.981, 6.193, 23.874], [8.733, 7.49, 23.496], [3.481, 3.382, 23.916], [3.485, 4.827, 22.391], [1.732, 0.988, 21.904], [4.529, 5.786, 17.993], [3.484, 6.192, 23.866], [3.306, 4.822, 20.267], [0.483, 7.758, 17.388], [1.214, 3.947, 14.781], [3.123, 7.572, 15.91], [8.644, 8.251, 18.611], [8.28, 9.307, 14.792], [-0.179, 0.813, 14.416], [3.343, 5.078, 15.817], [9.733, 5.294, 15.219], [5.859, 9.189, 15.732], [1.479, 4.536, 17.645], [4.061, 9.966, 17.524], [0.084, 7.381, 19.863], [3.589, 8.001, 10.294], [9.169, 4.373, 18.039], [7.297, 5.349, 14.199], [7.026, 5.831, 18.148], [5.604, 3.19, 13.806], [6.825, 2.456, 12.34], [9.611, 9.59, 12.526]]}, "run_times": ["melt and quench of 2 cells with the learned potential PET-MAD, 64 runs (163 atoms): 2,132 to 4,833 s each on 4 vCPUs (AMD EPYC, Intel Xeon).", "r²SCAN relaxation, 127 runs (163 atoms): 269 to 2,180 s each on 16 vCPUs (AMD EPYC, Intel Xeon).", "HSE06 single point, 4 runs (163 atoms): 701 to 1,604 s each on 16 vCPUs (AMD EPYC, Intel Xeon)."]}